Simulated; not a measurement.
{"formula": "Pt2Sb", "space_group": "Cmc2_1", "property": "Mössbauer parameters", "of": {"nucleus": "121Sb"}, "method": {"name": "r²SCAN", "program": "dft", "known_error": "In our tests its isomer shifts missed 16 measured ones by 0.5 mm/s on average, and its quadrupole couplings missed 83 measured ones of various elements, three of them Sb's, by 10% in the median."}, "notes": ["The parameters are for atoms at rest. Velocities are for the γ ray of 37.13 keV. The coupling is eQVzz, for the ground level's tabulated quadrupole moment Q of −543 mb (Stone, IAEA, INDC(NDS)-0833, 2021).", "The isomer shift is against InSb, from the density at the nucleus by a straight line that is fitted to the measured shifts of 16 sites. In our tests that line put InSb itself at +0.47 mm/s, and not at zero. How well it ranks similar crystals hasn't been tested.", "Spin–orbit coupling is left out, which can move the gradients at and beside Pt and Sb. In our tests it moved some heavy elements' by next to nothing, and Bi's in Bi₂Se₃ by over half.", "Where the asymmetry is near 1, the signs and Vzz's axis say little."], "values": {"sites": {"Sb": {"isomer_shift_mm_per_s": 0.14, "quadrupole_coupling_mm_per_s": 1.01, "Vzz_1e21_V_per_m2": 2.31, "asymmetry": 0.98}}}, "structure": {"cell": {"a": 3.712, "b": 11.09, "c": 5.363}, "sites": [["Pt", "4a", 0, 0.0268, 0], ["Pt", "4a", 0, 0.3636, 0.153], ["Sb", "4a", 0, 0.3155, 0.6684]], "relaxed_in": "r²SCAN", "starting_structure": "a calculated one from the Alexandria database"}, "ground_state": {"method": "r²SCAN", "program": "dft", "energy_above_hull_meV_per_atom": 57, "magnetic_order": "none"}, "notes_on_the_results": {"notes": ["At Sb the asymmetry is so near 1 that the quadrupole coupling and Vzz have no sign.", "By Löwdin's projections, Sb's valence shell holds 1.69 s and 3.17 p electrons, of which the p orbital along the axis of Vzz holds 1.03 electrons, and the two across it 1.07 each on average. These counts move charge from anions to cations, so they compare only between sites with like neighbours, and to about 0.03 electron. In our tests an imbalance of under 0.2 electron followed the gradient poorly. In a few test crystals an s electron was worth about −19 mm/s of shift, and a p electron +1.", "The remaining notes are on the crystal's structure and ground state.", "Another structure of this formula, one built by analogy with a form of PtSnSb, in space group Aea2, lies 51 meV per atom below the crystal."]}, "run_times": {"this_property": ["r²SCAN single point with electric field gradients (6 atoms, 3,888 k-points): 25 s on 16 vCPUs (AMD EPYC).", "r²SCAN single point with electric field gradients (6 atoms, 1,728 k-points): 77 s on 4 vCPUs (Intel Xeon).", "r²SCAN single point (6 atoms, 900 k-points): 96 s on 4 vCPUs (Intel Xeon).", "Together these used 18 vCPU-minutes."]}}